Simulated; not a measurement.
{"formula": "Ca2AgFeO3Se", "space_group": "P4/nmm", "property": "magnetic ground state among collinear orders", "method": {"name": "r²SCAN", "program": "dft", "known_error": "On insulators without a U in our tests, it told rightly whether a magnet has a net moment or is an antiferromagnet in 124 of 135, missed measured ordered moments by 0.4 μB on average, and gave an order to 9 of 22 that really have none. Its competing phases and elements may have used one too. Put on one zero, their energies agreed within 0.13 meV per atom in nine of ten, but about one magnetic run in fifty ended in another state."}, "notes": ["The moments are spins alone, and a site's is that within a sphere whose radius is about 0.4 of its atom's shortest bond.", "A label such as O1 counts that element's sites, in the structure's order."], "caution": "Some of these results are doubtful; see the notes after them.", "values": {"magnetic_order": "antiferromagnetic", "kind_of_order_is_decided_in_this_method": true, "net_moment_μB_per_formula_unit": 0.0, "site_moments_μB": {"Fe": [3.61, -3.61], "O1": [0.2, -0.2]}, "list_of_orders": [{"order": "the ground state's order (spins opposed in all of the Fe–Fe pairs at 3.89 Å, half at 6.24 Å and half at 10.71 Å)", "energy_meV_per_magnetic_atom": -248}, {"order": "spins opposed in half of the Fe–Fe pairs at 3.89 Å, half at 6.24 Å and half at 10.71 Å", "energy_meV_per_magnetic_atom": -128}, {"order": "spins opposed in none of the Fe–Fe pairs at 3.89 Å, all at 6.24 Å and all at 10.71 Å", "energy_meV_per_magnetic_atom": -3.5}, {"order": "spins opposed in none of the Fe–Fe pairs at 3.89 Å, all at 6.24 Å and none at 10.71 Å", "energy_meV_per_magnetic_atom": -2.3}, {"order": "parallel spins", "energy_meV_per_magnetic_atom": 0}]}, "structure": {"origin_choice": 2, "cell": {"a": 3.877, "c": 16.014}, "sites": [["Ag", "2a", 0.75, 0.25, 0], ["Ca", "2c", 0.25, 0.25, 0.2136], ["Ca", "2c", 0.25, 0.25, 0.4191], ["Fe", "2c", 0.25, 0.25, 0.6747], ["O", "2c", 0.25, 0.25, 0.5577], ["O", "4f", 0.75, 0.25, 0.3053], ["Se", "2c", 0.25, 0.25, 0.8755]], "relaxed_in": "r²SCAN", "starting_structure": "a calculated one from the Open Quantum Materials Database"}, "ground_state": {"method": "r²SCAN", "program": "dft", "energy_above_hull_meV_per_atom": 26}, "notes_on_the_results": {"notes": ["By their coarse meshes of k-points, the list's energies can be several meV off.", "Spins are opposed in all of the Fe–Fe pairs at 3.88 Å and in none at 5.48 Å. The spins form alternating (110) layers, 2.7 Å apart. The pairs that O bridges at over 140° are Fe–O–Fe at 3.88 Å (161°), all opposed.", "This is the lowest state found from seven collinear starts. The list's distances and energies, per Fe, are from rougher runs with fewer k-points, on the structure relaxed from parallel spins. With the two compared states relaxed and with the full k-points, this state lies 253 meV per Fe below parallel spins. The list leaves out further states, from −1.2 up. In the list, the states at −3.5, −2.3 and 0 are metals.", "Without a U, the gap in r²SCAN of a compound with moments on an open d shell can be several times too narrow."]}}